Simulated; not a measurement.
{"series": "Capture at the levels of Ge_Si–v_Si in 4H-SiC", "what_changes": "the charge", "about": "These values are gathered from the members' own records, and the series may have further members that aren't given here. A pair of members is compared in the methods that have both. The methods disagree on it if two put it in opposite orders, each by more than any stated margin, and it's otherwise too close to tell if one is within that margin. Signs are counted likewise. A percentage is null where the mean size is within the margin. Agreement between methods doesn't show that they're right.", "quantities": [{"quantity": "the level above the valence band, in eV", "methods_and_checks": ["DFT, in supercells of 120 to 224 sites, with the screened hybrid HSE06, r²SCAN with 1/ε∞ of exact exchange (DD-r²SCAN), the middle-range hybrid HISS and plain r²SCAN. Each has its own band edges and its own curves, along the line between the two charges' minima. A small v is a vacancy. HSE06's levels passed their lab check, missing 55 measured ones, mostly in Si, Ge and GaN, by 0.13 eV on average (10% of the gap), while HISS's and r²SCAN's failed it. HSE06's differences within a host missed by 0.14 eV, nearly their own mean size, its only three in oxides were about 0.4 eV too shallow, and no gate oxide or silicon nitride was checked."], "members": [{"member": "(0/-1)", "note": "It lies on the hexagonal site of Si and the hexagonal site of Si. Its own record has further notes."}, {"member": "(-1/-2)", "note": "It lies on the hexagonal site of Si and the hexagonal site of Si. Its own record has further notes.", "HSE06": 2.49, "DD-r²SCAN": 2.66, "HISS": 2.86, "r²SCAN": 2.06}, {"member": "(-2/-3)", "note": "It lies on the quasi-cubic site of Si and the quasi-cubic site of Si. Its own record has further notes.", "HSE06": 2.68, "DD-r²SCAN": 2.86, "HISS": 3.04, "r²SCAN": 2.37}]}, {"quantity": "the mean of the two charges' relaxation energies, in eV", "methods_and_checks": ["DFT, in supercells of 120 to 224 sites, with the screened hybrid HSE06, r²SCAN with 1/ε∞ of exact exchange (DD-r²SCAN), the middle-range hybrid HISS and plain r²SCAN. Each has its own band edges and its own curves, along the line between the two charges' minima. A small v is a vacancy. These missed their lab check: 20 in HSE06, mostly in GaN, were too large by 0.17 eV on average (53% of their mean), as an offset and not a factor, though changes within a host were good to 28%."], "members": [{"member": "(0/-1)", "note": "It lies on the hexagonal site of Si and the hexagonal site of Si. Its own record has further notes.", "HSE06": 0.24, "DD-r²SCAN": 0.24, "HISS": 0.26, "r²SCAN": 0.22}, {"member": "(-1/-2)", "note": "It lies on the hexagonal site of Si and the hexagonal site of Si. Its own record has further notes.", "HSE06": 0.35, "DD-r²SCAN": 0.38, "HISS": 0.44, "r²SCAN": 0.31}, {"member": "(-2/-3)", "note": "It lies on the quasi-cubic site of Si and the quasi-cubic site of Si. Its own record has further notes.", "HSE06": 0.34, "DD-r²SCAN": 0.37, "HISS": 0.44, "r²SCAN": 0.29}], "agreement": {"margin": 0.03, "all methods": {"on_each_member's_sign": {"agree": 3, "disagree": 0}, "on_each_pair's_order": {"disagree": 0}}, "DD-r²SCAN against HSE06": {"on_each_member's_sign": {"agree": 3, "disagree": 0}, "on_each_pair's_order": {"disagree": 0}, "mean_difference": 0.02, "mean_absolute_difference_as_percent_of_the_mean_size": 6.5, "mean_absolute_difference_in_changes_between_members_as_percent_of_their_mean_size": 27.3}, "HISS against HSE06": {"on_each_member's_sign": {"agree": 3, "disagree": 0}, "on_each_pair's_order": {"disagree": 0}, "mean_difference": 0.07, "mean_absolute_difference_as_percent_of_the_mean_size": 22.6, "mean_absolute_difference_in_changes_between_members_as_percent_of_their_mean_size": 72.7}, "r²SCAN against HSE06": {"on_each_member's_sign": {"agree": 3, "disagree": 0}, "on_each_pair's_order": {"disagree": 0}, "mean_difference": -0.0367, "mean_absolute_difference_as_percent_of_the_mean_size": 11.8, "mean_absolute_difference_in_changes_between_members_as_percent_of_their_mean_size": 27.3}}}, {"quantity": "the classical barrier to capturing an electron, in eV, where the level is in the gap and the curves give one under 2.5", "methods_and_checks": ["DFT, in supercells of 120 to 224 sites, with the screened hybrid HSE06, r²SCAN with 1/ε∞ of exact exchange (DD-r²SCAN), the middle-range hybrid HISS and plain r²SCAN. Each has its own band edges and its own curves, along the line between the two charges' minima. A small v is a vacancy. These missed their lab check: half of 16 in HSE06 were 0.12 to 2.3 eV where the measured activation energy is under 0.09, so a high one doesn't show that the real capture is slow."], "members": [{"member": "(0/-1)", "note": "It lies on the hexagonal site of Si and the hexagonal site of Si. Its own record has further notes. HSE06's is over 2.5."}, {"member": "(-1/-2)", "note": "It lies on the hexagonal site of Si and the hexagonal site of Si. Its own record has further notes. HSE06's, DD-r²SCAN's, HISS's and r²SCAN's rest on an extended curve.", "HSE06": 0.08, "r²SCAN": 0.07}, {"member": "(-2/-3)", "note": "It lies on the quasi-cubic site of Si and the quasi-cubic site of Si. Its own record has further notes. HSE06's, DD-r²SCAN's and HISS's rest on an extended curve.", "HSE06": 0.01, "DD-r²SCAN": 0.05, "HISS": 0.02, "r²SCAN": 0.0}]}]}